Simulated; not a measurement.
{"formula": "Sn4(PO4)3", "space_group": "R3c", "property": "Bader charges", "method": {"name": "r²SCAN, with Bader's analysis of the density", "program": "our DFT code", "known_error": "In our tests on over 100 crystals, our DFT code's and VASP's mean charges of an element differed by 0.01 e in the median, and by about 0.3 e at most, in perchlorates, where our DFT code's match a calculation with all the electrons."}, "notes": ["Sites are numbered by element in the order of the structure's list, and are given only where an element's atoms differ by 0.05 e or more.", "A Bader charge is not an oxidation state: in a salt it's usually smaller, and in an alloy it also counts how the atoms share the space.", "Our own script averages the atoms' charges, and gives any maximum of the density on a bond between two like atoms of a non-metal or metalloid to those atoms.", "Electrons between the atoms, as in an electride, count as an atom's unless the density has a maximum there.", "The values leave out spin–orbit coupling.", "The remaining notes are on the crystal's structure and ground state.", "Without a U, r²SCAN can turn an insulating oxide or halide with moments into a metal.", "r²SCAN can give a metal moments that are too large, or that the real one lacks, and can choose the wrong order."], "caution": "The crystal's structure or ground state is in some doubt; see the notes after the results.", "structure": {"cell": {"a": 9.563, "c": 24.695}, "sites": [["Sn", "6a", 0, 0, 0], ["Sn", "18b", 0.0682, 0.4855, 0.025], ["P", "18b", 0.1324, 0.3419, 0.2321], ["O", "18b", 0.0258, 0.1891, 0.5511], ["O", "18b", 0.0309, 0.4481, 0.3535], ["O", "18b", 0.1229, 0.4092, 0.9041], ["O", "18b", 0.1323, 0.3446, 0.7868]], "relaxed_in": "r²SCAN", "starting_structure": "a calculated one from the Materials Project"}, "values": {"mean_charges_e": {"Sn": 1.57, "P": 3.88, "O": -1.49}, "charges_of_unlike_sites_e": {"Sn1": 1.45, "Sn2": 1.61}, "mean_basin_volumes_Å3": {"Sn": 25.9, "P": 2.8, "O": 17.2}}, "ground_state": {"method": "r²SCAN", "program": "our DFT code", "energy_above_hull_meV_per_atom": 109, "magnetic_order": "ferromagnetic", "kind_of_order_is_decided_in_this_method": false}, "notes_on_the_results": {"notes": ["The basins leave out 2% of the cell, where the density is under 0.001 electrons per bohr³.", "The remaining notes are on the crystal's structure and ground state.", "Another structure of this formula, one from the Materials Project in space group P6_3, lies 22 meV per atom below the crystal.", "The magnetic order is undecided, since a rougher run with opposed spins, which are slight within the atomic spheres, ended near or below parallel spins and wasn't followed up.", "The ground state's Fermi level lies about 0.1 eV below a gap of about 4.0 eV, with 2 holes between them for every 38 atoms."]}, "run_times": {"this_property": ["Our DFT code, r²SCAN single point with Bader charges (38 atoms, 162 k-points, spin-polarised): 4.4 min on 16 vCPUs (Intel Xeon)."]}}